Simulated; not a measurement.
{"formula": "GeSi", "space_group": "F-43m", "property": "a dopant's or impurity's charge states, levels and formation energy", "of": {"defect": "I on Ge's site"}, "series": ["Guests on Ge's site in GeSi (F-43m)", "I on Ge's site in different crystals"], "results": {"r²SCAN": {"method": {"name": "r²SCAN supercell at one k-point, searched from several starting structures in PBEsol, corrected for its size, and set against HSE06's band edges, with the energies of the states that are stable or nearly so from a larger supercell of 128 atoms at four k-points", "program": "VASP 6.6.1 for the supercells and the alignment of the band edges, and our DFT code for the host's permittivities, gap in HSE06 and competing phases, with our own scripts for the search, the relaxations and the size correction", "known_error": "As it's run here, against 16 measured levels of s and p elements on a site (12 in Si or Ge), this method was 0.09 eV off on average, or 7% of the gap (34% at worst), where guessing mid-gap is 31% off. That passed our mark. It gave no value for 2 more. The tests of the method as it's run here weren't blind: the calculation, and our rules for which values count, were refined after results on those cases had been seen, though nothing was fitted to them. Formation energies were checked only for 8 interstitial 3d metals in Si, and were 0.43 eV (16%) from measured ones on average, and mostly too low.", "formation_energies": "They are VASP's, all lowered by 0.04 eV, which is our DFT code's difference from it on single points at a charge of +1, each with its own elements. That is because VASP's PAW files here are lighter."}, "values": {"host_band_gap_in_HSE06_eV": 1.09, "stable_charges": [2, 1, 0, -1], "transition_levels": [{"charges": "+2/+1", "above_valence_band_eV": 0.33, "below_conduction_band_eV": 0.76}, {"charges": "+1/0", "above_valence_band_eV": 0.9, "below_conduction_band_eV": 0.19}, {"charges": "0/-1", "above_valence_band_eV": 1.05, "below_conduction_band_eV": 0.04}], "formation_energy_with_fermi_level_at_valence_band_top_eV": {"+3": 4.41, "+2": 4.25, "+1": 4.59, "0": 5.49, "-1": 6.54, "-2": 8.15, "-3": 9.48}, "formation_energy_with_fermi_level_in_mid_gap_eV": 5.14, "growth_for_these_energies": {"favours_the_defect": "most", "chemical_potentials_from_elements_at_0_K_eV": {"I": -1.06, "Ge": 0.0}, "in_equilibrium_with": ["the phases into which the crystal would decompose, in its place", "elemental Ge", "I₂ gas at 1000 K and 1 bar"]}, "unpaired_electrons": {"+2": 1, "+1": null, "0": 1, "-1": null}}, "bader_charges": {"method": "Bader's partition of r²SCAN's density in our DFT code, on VASP's structures and spins, in units of e. They are usually much smaller than formal charges.", "by_the_cell's_charge": {"+2": {"guest": -0.31, "atom_that_it_replaces": -0.34, "nearest_neighbours": [{"element": "Si", "count": 4, "mean_charge": 0.31, "in_the_perfect_crystal": 0.34}]}, "+1": {"guest": -0.28, "atom_that_it_replaces": -0.34, "nearest_neighbours": [{"element": "Si", "count": 4, "mean_charge": 0.28, "in_the_perfect_crystal": 0.34}]}, "0": {"guest": -0.35, "atom_that_it_replaces": -0.34, "nearest_neighbours": [{"element": "Si", "count": 3, "mean_charge": 0.32, "in_the_perfect_crystal": 0.34}]}, "−1": {"guest": -0.44, "atom_that_it_replaces": -0.34, "nearest_neighbours": [{"element": "Si", "count": 2, "mean_charge": 0.4, "in_the_perfect_crystal": 0.34}]}}}, "second_code": {"method": "Our DFT code repeated the stable states in r²SCAN as single points on VASP's structures and spins, with its own PAW files and its own energies of the elements. It then searched each for a lower electronic state, with the spin free and the atoms held. The structures, the band edges, any change in a larger supercell and any hydrogen-like estimate are taken from the first calculation, so those aren't checked.", "levels_above_valence_band": {"(+2/+1)": {"VASP_eV": 0.33, "dft_eV": 0.34, "difference_as_percent_of_the_gap": 0.6}, "(+1/0)": {"VASP_eV": 0.9, "dft_eV": 0.9, "difference_as_percent_of_the_gap": 0.1}, "(0/−1)": {"VASP_eV": 1.05, "dft_eV": 1.05, "difference_as_percent_of_the_gap": -0.6}}, "formation_energy_from_the_elements_in_mid_gap": {"VASP_eV": 4.11, "dft_eV": 4.08, "difference_as_percent": -0.9}, "search_by_charge": {"+2": "It found no state more than 0.05 eV lower.", "+1": "It found no state more than 0.05 eV lower.", "0": "It found no state more than 0.05 eV lower.", "−1": "It found no state more than 0.05 eV lower."}}, "g0w0": {"method": "Our DFT code ran G₀W₀ from r²SCAN, without spin–orbit coupling, on the host's own cell, with a k-mesh of 4×4×4, and on the defect's closed shells, with the supercell's 54 sites and one k-point. A closed shell's quasiparticle gives the level with the atoms held, and our own code corrects that for the cell's size, taking its charge as a point. VASP's energy of the relaxation that follows is added where an electron leaves, and subtracted where one arrives. A level that takes several electrons at once is the mean of its steps. These levels weren't converged in the cell's size or checked against measurements, and a d or f level can depend strongly on the functional from which G₀W₀ starts.", "host's_gap_eV": 1.18, "levels": {"(+2/+1)": {"r²SCAN's_level_as_percent_of_HSE06's_gap": 31, "G₀W₀'s_level_above_its_valence_band_eV": 0.43, "as_percent_of_its_gap": 36, "steps": [{"from_charge": 1, "to_charge": 2, "G₀W₀'s_level_with_the_atoms_held_eV": 0.43, "r²SCAN's_relaxation_energy_eV": 0.06, "change_in_a_larger_supercell_eV": -0.06}]}, "(+1/0)": {"r²SCAN's_level_as_percent_of_HSE06's_gap": 82, "G₀W₀'s_level_above_its_valence_band_eV": 0.94, "as_percent_of_its_gap": 80, "steps": [{"from_charge": 1, "to_charge": 0, "G₀W₀'s_level_with_the_atoms_held_eV": 1.17, "r²SCAN's_relaxation_energy_eV": 0.38, "change_in_a_larger_supercell_eV": 0.15}]}, "(0/−1)": {"r²SCAN's_level_as_percent_of_HSE06's_gap": 96, "G₀W₀'s_level_above_its_valence_band_eV": 1.12, "as_percent_of_its_gap": 95, "steps": [{"from_charge": -1, "to_charge": 0, "G₀W₀'s_level_with_the_atoms_held_eV": 0.66, "r²SCAN's_relaxation_energy_eV": 0.47, "change_in_a_larger_supercell_eV": -0.01}]}}}}, "HSE06": {"method": {"name": "HSE06 supercell at one k-point, with the atoms relaxed from where r²SCAN left them after a search in PBEsol, and corrected for its size, with r²SCAN's changes of energy in a larger supercell of 128 atoms at four k-points", "program": "Our DFT code, after the semilocal runs in VASP 6.6.1, with our own scripts for the search, the relaxations and the size correction", "known_error": "As it's run here, against 18 measured levels of s and p elements on a site (13 in Si or Ge), this method was 0.08 eV off on average, or 9% of the gap (36% at worst), and mostly too high, where guessing mid-gap is 32% off. That passed our mark. The tests of the method as it's run here weren't blind: the calculation, and our rules for which values count, were refined after results on those cases had been seen, though nothing was fitted to them."}, "values": {"host_band_gap_eV": 1.09, "stable_charges": [2, 1, 0, -1], "transition_levels": [{"charges": "+2/+1", "above_valence_band_eV": 0.34, "below_conduction_band_eV": 0.75}, {"charges": "+1/0", "above_valence_band_eV": 0.9, "below_conduction_band_eV": 0.2}, {"charges": "0/-1", "above_valence_band_eV": 1.02, "below_conduction_band_eV": 0.07}], "capture_of_a_carrier": {"check_of_the_relaxation_energy": {"method": "r²SCAN in VASP, on its own structures, corrected for each cell's size", "in_the_first_supercell_at_one_k_point_eV": 0.06, "in_128_atoms_with_four_k_points_eV": 0.02}, "charge_before": 2, "captures": "electron", "zero_phonon_line_eV": 0.75, "relaxation_energy_eV": 0.03, "mean_phonon_energy_meV": null, "huang_rhys_factor": null, "classical_barrier_to_nonradiative_capture_eV": null, "emission_peak_if_radiative_eV": 0.72, "emission_width_at_300_K_eV": 0.1}}}, "DD-RSH-CAM": {"method": {"name": "DD-RSH-CAM supercell at one k-point, with the atoms relaxed from where r²SCAN left them after a search in PBEsol, and corrected for its size, with r²SCAN's changes of energy in a larger supercell of 128 atoms at four k-points", "program": "Our DFT code, after the semilocal runs in VASP 6.6.1, with our own scripts for the search, the relaxations and the size correction", "known_error": "As it's run here, against 16 measured levels of s and p elements on a site (13 in Si or Ge), this method was 0.10 eV off on average, or 10% of the gap (42% at worst), and mostly too high, where guessing mid-gap is 31% off. That passed our mark. It gave no value for 2 more. The tests of the method as it's run here weren't blind: the calculation, and our rules for which values count, were refined after results on those cases had been seen, though nothing was fitted to them."}, "values": {"host_band_gap_eV": 1.01, "stable_charges": [2, 1, 0, -1], "transition_levels": [{"charges": "+2/+1", "above_valence_band_eV": 0.26, "below_conduction_band_eV": 0.75}, {"charges": "+1/0", "above_valence_band_eV": 0.84, "below_conduction_band_eV": 0.17}, {"charges": "0/-1", "above_valence_band_eV": 0.95, "below_conduction_band_eV": 0.06}], "capture_of_a_carrier": {"check_of_the_relaxation_energy": {"method": "r²SCAN in VASP, on its own structures, corrected for each cell's size", "in_the_first_supercell_at_one_k_point_eV": 0.06, "in_128_atoms_with_four_k_points_eV": 0.02}, "charge_before": 2, "captures": "electron", "zero_phonon_line_eV": 0.75, "relaxation_energy_eV": 0.03, "mean_phonon_energy_meV": null, "huang_rhys_factor": null, "classical_barrier_to_nonradiative_capture_eV": null, "emission_peak_if_radiative_eV": 0.72, "emission_width_at_300_K_eV": 0.1}}}}, "formation_energy_from_the_elements_in_mid_gap": {"about": "The guest comes from its element at 0 K, and any atom that it replaces returns to its own, so no compound limits their chemical potentials. The Fermi level is in the middle of HSE06's gap, and each method has its own lowest charge there. The elements have r²SCAN's structures and magnetic orders in each method, but for weak moments and moves worth under 0.05 eV, and any change that r²SCAN found in a larger supercell is added in each. Unless it's noted otherwise, the r²SCAN and rev-vdW-DF2 values are VASP's, shifted by our DFT code's difference from it on single points in r²SCAN. The HSE06 value comes from the same code and supercells as its levels, with no dispersion forces. The rev-vdW-DF2 value comes from single points in VASP on r²SCAN's structures and spins, at each charge within 0.5 eV of the lowest in r²SCAN. HSE06's and rev-vdW-DF2's formation energies haven't been checked against measurements.", "r²SCAN": {"program": "VASP, shifted towards our DFT code", "charge": 1, "energy_eV": 4.08}, "HSE06": {"program": "our DFT code", "charge": 1, "energy_eV": 4.14, "by_charge_with_fermi_level_at_valence_band_top_eV": {"+2": 3.25, "+1": 3.6, "0": 4.49, "−1": 5.51}}, "rev-vdW-DF2": {"program": "VASP, shifted towards our DFT code", "charge": 1, "energy_eV": 3.72}, "agreement": {"on_the_sign": "they agree", "spread_eV": 0.42, "spread_as_percent_of_the_mean_size": 11}}, "explaining_quantities": {"about": "These are for the first supercell, and the charges that came out stable, except those whose energy is only an estimate. Each functional relaxes from the last one's structure, and stops once it's predicted to gain under 8 meV more (16 in r²SCAN, after its first step), so distances may be a few hundredths of an Å off its own minimum, or still the last one's. One k-point can split bonds that should be equal, by as much as 6% for a soft centre in a narrow gap, and so a splitting of that size doesn't show a real distortion. A guest's move off its site may be false too. Orbitals are Kohn–Sham ones at the supercell's one k-point, which misses the band edges, and count from that functional's own valence-band top with no correction for the cell's charge, so they aren't transition levels. The nearest atoms needn't all be bonded.", "host_band_edges_on_r²SCAN's_structure_with_the_mean_potentials_aligned": {"r²SCAN": {"valence_band_top_eV": 0.0, "conduction_band_bottom_eV": 0.78}, "HSE06": {"valence_band_top_eV": -0.21, "conduction_band_bottom_eV": 0.89}}, "host_static_permittivity_in_r²SCAN_principal_values": [13.0, 13.0, 13.0], "r²SCAN": {"moments_and_shares": "within VASP's atomic spheres", "nearest_atoms_of_the_replaced_atom_Å": {"Si": [2.4, 2.4, 2.41, 2.4]}, "by_charge": {"+2": {"no_atom_moved_in_this_functional": true, "nearest_atoms_Å": {"Si": [2.72, 2.73, 2.83, 2.84]}, "guest_off_its_site_Å": 0.07, "largest_move_of_a_host_atom_Å": 0.4, "the_cell's_moment_μB": 1, "moment_on_the_guest_μB": 0.05, "highest_filled_orbital": {"eV": 0.12, "percent_on_the_guest": 17}, "lowest_empty_orbital": {"eV": 0.64, "percent_on_the_guest": 14}}, "+1": {"is_settled": false, "no_atom_moved_in_this_functional": true, "nearest_atoms_Å": {"Si": [2.73, 2.73, 2.84, 2.85]}, "guest_off_its_site_Å": 0.14, "largest_move_of_a_host_atom_Å": 0.45, "the_cell's_moment_μB": 0, "highest_filled_orbital": {"eV": 0.46, "percent_on_the_guest": 15}, "lowest_empty_orbital": {"eV": 1.05, "percent_on_the_guest": 20}}, "0": {"nearest_atoms_Å": {"Si": [2.69, 2.73, 2.78, 3.62]}, "guest_off_its_site_Å": 0.14, "largest_move_of_a_host_atom_Å": 1.35, "the_cell's_moment_μB": 1, "moment_on_the_guest_μB": 0.08, "highest_filled_orbital": {"eV": 0.47, "percent_on_the_guest": 20}, "lowest_empty_orbital": {"eV": 0.97, "percent_on_the_guest": 20}}, "-1": {"is_settled": false, "nearest_atoms_Å": {"Si": [2.64, 2.64, 3.64, 3.64]}, "guest_off_its_site_Å": 0.11, "largest_move_of_a_host_atom_Å": 1.31, "the_cell's_moment_μB": 0, "highest_filled_orbital": {"eV": 0.26, "percent_on_the_guest": 8}, "lowest_empty_orbital": {"eV": 1.0, "percent_on_the_guest": 18}}}}, "HSE06": {"moments_and_shares": "Hirshfeld's and Voronoi's, in our DFT code", "nearest_atoms_of_the_replaced_atom_Å": {"Si": [2.4, 2.4, 2.41, 2.4]}, "by_charge": {"+2": {"nearest_atoms_Å": {"Si": [2.7, 2.71, 2.83, 2.83]}, "guest_off_its_site_Å": 0.04, "largest_move_of_a_host_atom_Å": 0.41, "the_cell's_moment_μB": 1, "moment_on_the_guest_μB": 0.12, "highest_filled_orbital": {"eV": 0.21, "percent_on_the_guest": 11}, "lowest_empty_orbital": {"eV": 0.96, "percent_on_the_guest": 9}}, "+1": {"nearest_atoms_Å": {"Si": [2.71, 2.73, 2.83, 2.83]}, "guest_off_its_site_Å": 0.11, "largest_move_of_a_host_atom_Å": 0.44, "the_cell's_moment_μB": 0, "highest_filled_orbital": {"eV": 0.55, "percent_on_the_guest": 10}, "lowest_empty_orbital": {"eV": 1.4, "percent_on_the_guest": 11}}, "0": {"nearest_atoms_Å": {"Si": [2.67, 2.69, 2.78, 3.58]}, "guest_off_its_site_Å": 0.15, "largest_move_of_a_host_atom_Å": 1.32, "the_cell's_moment_μB": 1, "moment_on_the_guest_μB": 0.16, "highest_filled_orbital": {"eV": 0.57, "percent_on_the_guest": 13}, "lowest_empty_orbital": {"eV": 1.3, "percent_on_the_guest": 12}}, "-1": {"nearest_atoms_Å": {"Si": [2.62, 2.62, 3.58, 3.61]}, "guest_off_its_site_Å": 0.12, "largest_move_of_a_host_atom_Å": 1.28, "the_cell's_moment_μB": 0, "highest_filled_orbital": {"eV": 0.33, "percent_on_the_guest": 5}, "lowest_empty_orbital": {"eV": 1.36, "percent_on_the_guest": 12}}}}, "DD-RSH-CAM": {"moments_and_shares": "Hirshfeld's and Voronoi's, in our DFT code", "nearest_atoms_of_the_replaced_atom_Å": {"Si": [2.4, 2.4, 2.41, 2.4]}, "by_charge": {"+2": {"nearest_atoms_Å": {"Si": [2.7, 2.71, 2.82, 2.83]}, "guest_off_its_site_Å": 0.04, "largest_move_of_a_host_atom_Å": 0.4, "the_cell's_moment_μB": 1, "moment_on_the_guest_μB": 0.12, "highest_filled_orbital": {"eV": 0.17, "percent_on_the_guest": 10}, "lowest_empty_orbital": {"eV": 0.87, "percent_on_the_guest": 9}}, "+1": {"nearest_atoms_Å": {"Si": [2.71, 2.73, 2.83, 2.83]}, "guest_off_its_site_Å": 0.11, "largest_move_of_a_host_atom_Å": 0.43, "the_cell's_moment_μB": 0, "highest_filled_orbital": {"eV": 0.47, "percent_on_the_guest": 9}, "lowest_empty_orbital": {"eV": 1.33, "percent_on_the_guest": 11}}, "0": {"nearest_atoms_Å": {"Si": [2.68, 2.7, 2.77, 3.56]}, "guest_off_its_site_Å": 0.18, "largest_move_of_a_host_atom_Å": 1.33, "the_cell's_moment_μB": 1, "moment_on_the_guest_μB": 0.16, "highest_filled_orbital": {"eV": 0.55, "percent_on_the_guest": 13}, "lowest_empty_orbital": {"eV": 1.22, "percent_on_the_guest": 12}}, "-1": {"nearest_atoms_Å": {"Si": [2.63, 2.63, 3.58, 3.61]}, "guest_off_its_site_Å": 0.15, "largest_move_of_a_host_atom_Å": 1.29, "the_cell's_moment_μB": 0, "highest_filled_orbital": {"eV": 0.27, "percent_on_the_guest": 5}, "lowest_empty_orbital": {"eV": 1.29, "percent_on_the_guest": 11}}}}}, "structure": {"host": {"relaxed_in": "r²SCAN", "relaxed_by": "our DFT code", "cell": {"a": 5.547}, "sites": [["Ge", "4a", 0, 0, 0], ["Si", "4c", 0.25, 0.25, 0.25]], "starting_structure": "a calculated one from the Materials Project"}, "defect_in_r²SCAN": {"supercell_vectors_Å": [[-8.32, 0.0, 8.32], [0.0, 8.32, 8.32], [-8.32, 8.32, 0.0]], "the_16_nearest_atoms_from_the_guest_by_charge_Å": {"+2": [["Si", -1.6, 1.51, -1.6], ["Si", 1.6, 1.52, 1.6], ["Si", 1.61, -1.67, -1.63], ["Si", -1.63, -1.67, 1.62], ["Ge", -0.04, 2.74, 2.81], ["Ge", 2.81, 2.74, -0.04], ["Ge", -2.82, 2.74, 0.03], ["Ge", 0.03, 2.74, -2.82], ["Ge", -2.82, -0.04, 2.81], ["Ge", 2.8, -0.04, -2.82], ["Ge", 2.81, -0.15, 2.81], ["Ge", -2.82, -0.15, -2.82], ["Ge", 2.8, -2.87, 0.04], ["Ge", 0.05, -2.88, 2.8], ["Ge", -2.81, -2.88, -0.05], ["Ge", -0.05, -2.88, -2.81]], "+1, not settled": [["Si", -1.61, 1.5, -1.61], ["Si", 1.54, 1.65, 1.54], ["Si", 1.54, -1.62, -1.76], ["Si", -1.77, -1.62, 1.54], ["Ge", 2.72, -0.07, 2.71], ["Ge", -0.13, 2.8, 2.72], ["Ge", -0.08, -2.82, 2.71], ["Ge", 2.71, -2.82, -0.08], ["Ge", 2.72, 2.81, -0.13], ["Ge", -2.92, 0.01, 2.71], ["Ge", 2.71, 0.01, -2.92], ["Ge", -2.88, 2.77, -0.06], ["Ge", -0.06, 2.77, -2.89], ["Ge", -2.9, -2.82, -0.13], ["Ge", -0.13, -2.82, -2.9], ["Ge", -2.88, -0.08, -2.88]], "0": [["Si", 1.59, 1.44, 1.62], ["Si", 1.66, -1.57, -1.48], ["Si", -1.53, -1.57, 1.7], ["Si", -2.09, 2.14, -2.04], ["Ge", -2.7, -0.1, -2.66], ["Ge", 0.12, 2.73, -2.7], ["Ge", -2.74, 2.72, 0.16], ["Ge", 0.06, -2.85, -2.7], ["Ge", 2.86, 2.73, 0.09], ["Ge", -2.75, -2.85, 0.11], ["Ge", 2.89, -0.03, -2.72], ["Ge", 0.05, 2.73, 2.89], ["Ge", 2.85, -2.84, 0.11], ["Ge", -2.76, -0.03, 2.94], ["Ge", 0.07, -2.84, 2.89], ["Ge", 2.87, -0.1, 2.91]], "-1, not settled": [["Si", -1.46, -1.62, 1.49], ["Si", 1.48, -1.62, -1.47], ["Si", 2.11, 2.08, 2.11], ["Si", -2.12, 2.07, -2.11], ["Ge", -2.72, -0.14, -2.72], ["Ge", 0.07, 2.69, -2.78], ["Ge", -2.79, 2.69, 0.08], ["Ge", -0.07, 2.69, 2.81], ["Ge", 2.81, 2.69, -0.06], ["Ge", 2.77, -0.1, 2.77], ["Ge", 2.8, -0.12, -2.79], ["Ge", -2.79, -0.12, 2.81], ["Ge", 2.79, -2.9, 0.04], ["Ge", -2.77, -2.92, 0.01], ["Ge", 0.01, -2.92, -2.78], ["Ge", 0.04, -2.9, 2.8]]}}}, "notes": {"on all the methods": ["Charges from +3 to −3 were calculated, in a supercell of 54 atoms whose images lie 11.8 Å apart. There, at one mean-value k-point, away from Γ, VASP relaxed 116 defect structures with PBEsol, and then, with r²SCAN, the best at each charge that the defect held. A relaxation stops, often at its first step in the second functional, once it is predicted to gain under 4 meV more in the first or 8 meV in the second (16 after its first step), and that gain is counted. One that runs out of steps may have up to 50 meV left. The size correction (after Kumagai and Oba) uses a static permittivity of 13.0. Of the structures in PBEsol, 68 began from random distortions, at charges of +3, +2, +1, 0, −1, −2 and −3. Where PBEsol left other forms near the best there, the lowest few were relaxed in r²SCAN too. Next, ten in PBEsol began from the best structure of a nearby charge. Of the forms from PBEsol, the best with the guest on its site was also relaxed in r²SCAN, however high it lay, at −2 and −3. That stage lowered the first supercell's own state by 0.06 eV at 0 and 0.15 eV at −1. Since the first supercell's size can decide between close structures, one more of them, at a charge of 0, was relaxed in r²SCAN in a larger one too. No clearly lower state came of that.", "Only the nearest neighbours are listed, so longer bonds may be left out.", "Every value leaves out spin–orbit coupling, which in r²SCAN narrows the host's gap by 0.06 eV (7%).", "The host was relaxed with its symmetry kept. On a coarser k-mesh that both codes took, VASP's gap with the supercell's PAW files differs from our DFT code's in HSE06 by +0.009 eV (+0.9%), and in DD-RSH-CAM by +0.058 eV (+5.8%). The conduction-band bottom is set by our DFT code's gap, so depths below it from VASP's cells would change by as much against VASP's own.", "DD-RSH-CAM's share of exact exchange comes from the electronic permittivity in r²SCAN, and wasn't made self-consistent. Fitted to the screening in the random-phase approximation on r²SCAN's bands, its inverse range is 1.22 Å⁻¹.", "The search can still miss a lower structure. In 91 settled defects of a random sample, twelve further random starting structures at each charge that they held lowered the least energy at some Fermi level by over 0.1 eV in 11, in r²SCAN's first supercell. The median of those falls was 0.4 eV (17% of the gap), and the largest 1.9 eV. Counting unstable charges too, 27 of 424 states fell by over 0.1 eV. This record's values include no such further random structures.", "At a charge of 0 and −1, the search's last stage replaced its earlier state, for a gain of under 0.5 eV. That earlier state could still be the lower in a larger supercell or a hybrid.", "To scale any error here, 0.1 eV is 9.1% of this crystal's gap in HSE06. The tests and other runs of ours that the methods' notes cite mostly used earlier builds of the programs."], "on r²SCAN": ["Aligned by the mean electrostatic potential, HSE06's valence-band top lies 0.21 eV below r²SCAN's, and its conduction-band bottom 0.11 eV above r²SCAN's, whose gap is 0.78 eV with the supercell's settings. Unless it is said below, a deep level stays put while those edges move, so its depth changes by that edge's shift.", "With r²SCAN, VASP also relaxed the states that are stable or nearly so in a larger supercell, of 128 atoms whose images lie 15.7 Å apart, and corrected them likewise. That changed their energies by +0.02 eV at +3, +0.08 eV at +2, +0.02 eV at +1, +0.17 eV at 0, +0.16 eV at −1 and +0.52 eV at −2. In that cell they and the perfect crystal were last relaxed with four k-points in place of one, which by itself changed their energies by up to 0.37 eV. The results include those changes, while the structures and the relaxation that follows a capture are the first cell's. Any other charge takes the change of the nearest one that was repeated. Counting from the valence-band top, the first cell alone gave (+2/+1) at 0.40 eV; (+1/0) at 0.75 eV; (0/−1) at 1.06 eV. A still larger cell might move (+1/0) by up to as much again, either way.", "At a charge of +2, with one unpaired electron and 69% of the atoms' spin on two Si and one I, it has 4 Si at 2.72 to 2.84 Å, where Ge had 4 Si at 2.40 Å. At a charge of +1, it has 4 Si at 2.73 to 2.85 Å, where Ge had 4 Si at 2.40 Å. At a charge of 0, with one unpaired electron and 71% of the atoms' spin on two Si and one I, it has 3 Si at 2.69 to 2.78 Å, where Ge had 4 Si at 2.40 Å (of which 1 Si is now 3.62 Å away), and one Si atom has moved 1.4 Å away from the defect's site. At a charge of −1, it has 2 Si at 2.64 Å, where Ge had 4 Si at 2.40 Å (of which 2 Si are now 3.64 Å away), and 2 Si atoms have moved 1.3 Å away from the defect's site.", "At a charge of −3 it or the atoms near it can rearrange, but the best such structure that was found misses being stable by 0.75 eV where it comes nearest: it has 4 Si at 2.52 to 3.04 Å, where Ge had 4 Si at 2.40 Å, and lies 1.4 Å off the site, and one Si atom has moved 1.2 Å away from the defect's site.", "These energies put the crystal 14 meV per atom above its competing phases of other formulas, which is within the functional's error, so it is taken as level with them, which narrows the chemical potentials' range or fixes them.", "At a charge of +2 the defect can capture an electron from the conduction-band bottom, which frees 0.76 eV. The atoms then move, by 1.0 amu^½ Å in mass-weighted distance, and give 0.06 eV to phonons, so the emission peaks at 0.70 eV. They relax too little within the cell for the phonons' energy to be told from noise, but by a classical estimate the band is 0.13 eV wide at half its height at 300 K. As it came, that energy is 37 meV, for a Huang–Rhys factor of 1.6, which is only for information. The two states' parabolas cross 2.2 eV up, which is the classical barrier to capture without light. Any error in HSE06's gap passes into these energies. With so little relaxation the barrier can't be told from noise either. In our tests of an earlier version of this method in GaN, emission peaks were 0.15 to 0.9 eV too low, or 4 to 26% of its gap.", "The spin isn't settled, since in the first supercell, with two unpaired electrons the charge of +1 lies only about 0.15 eV higher than with none; and with two unpaired electrons the charge of −1 lies only about 0.08 eV higher than with none.", "I₂ is taken as no richer than at 1000 K and 1 bar, and all else is at 0 K.", "At a charge of −2, where it isn't stable, the last carriers may be the band's own, which only so small a cell holds near the defect. The size correction reaches 1.7 eV in the first supercell, so the energy at a charge of +3 is less sure. The level (0/−1) lies inside r²SCAN's own conduction band, and would leave the gap if it moved with that edge to HSE06's. The level (0/−1) lies so near the conduction-band bottom that the charge −1 may not be stable. The charge 0 is stable by only 0.08 eV, which is within this method's error, so it may not be stable at all.", "The chemical potentials rest on energies at 0 K in r²SCAN, by our DFT code, of the elements, the host and any competing phases, each relaxed within its symmetry and searched for lower magnetic states in small cells. Those phases were picked from lists of known and predicted crystals by earlier calculations and learned potentials' estimates, so one may have been missed. Unmeasured cells that seem to be only the host with a little of the guest weren't counted."], "on HSE06": ["Our DFT code then relaxed the perfect cell and ten of the defect's structures in HSE06, on the same lattice. The perfect cell's atoms hardly moved. The valence-band top is the perfect cell's highest level, moved by HSE06's step from its k-point to the true top, and the gap of 1.1 eV is HSE06's by our DFT code.", "At each structure's end our DFT code searched for a lower electronic state, with the net spin free. The atoms were held in that search, so it can miss a state that is lower only once they have moved. For the states that count it found none more than 0.03 eV lower.", "With r²SCAN, VASP also relaxed the states that are stable or nearly so in a larger supercell, of 128 atoms whose images lie 15.7 Å apart, and corrected them likewise. That changed their energies by +0.02 eV at +3, +0.08 eV at +2, +0.02 eV at +1, +0.17 eV at 0, +0.16 eV at −1 and +0.52 eV at −2. In that cell they and the perfect crystal were last relaxed with four k-points in place of one, which by itself changed their energies by up to 0.37 eV. HSE06 wasn't run in that cell, and its energies at those charges are given the same changes. A still larger cell might move a level by up to as much again, either way. Any other charge takes the change of the nearest one that was repeated.", "As the Fermi level rises through the gap, the defect's charge goes from +2 to +1, then 0, then −1. (+2/+1) lies 0.34 eV above the valence-band top and 0.75 eV below the conduction-band bottom. (+1/0) lies 0.90 eV above the valence-band top and 0.20 eV below the conduction-band bottom. (0/−1) lies 1.02 eV above the valence-band top and 0.07 eV below the conduction-band bottom.", "Counting from the valence-band top, the study from r²SCAN's energies, in the same gap, has (+2/+1) at 0.33 eV; (+1/0) at 0.90 eV; (0/−1) at 1.05 eV.", "At a charge of +2, with one unpaired electron and 55% of the atoms' spin on two Si and one I, it has 4 Si at 2.70 to 2.83 Å, where Ge had 4 Si at 2.40 Å. At a charge of +1, it has 4 Si at 2.71 to 2.83 Å, where Ge had 4 Si at 2.40 Å. At a charge of 0, with one unpaired electron and 54% of the atoms' spin on two Si and one I, it has 3 Si at 2.67 to 2.78 Å, where Ge had 4 Si at 2.40 Å (of which 1 Si is now 3.58 Å away), and one Si atom has moved 1.3 Å away from the defect's site. At a charge of −1, it has 2 Si at 2.62 Å, where Ge had 4 Si at 2.40 Å (of which 2 Si are now 3.58 to 3.61 Å away), and 2 Si atoms have moved 1.2 to 1.3 Å away from the defect's site.", "At a charge of −3 it can rearrange, but the best such structure that was found misses being stable by 0.67 eV where it comes nearest: it has 4 Si at 2.51 to 3.04 Å, where Ge had 4 Si at 2.40 Å, and lies 1.4 Å off the site, and one Si atom has moved 1.2 Å away from the defect's site.", "The defect's own relaxation in HSE06 gained 0.01 eV at +3, 0.01 eV at +2, 0.01 eV at +1, 0.01 eV at 0, 0.01 eV at −1, 0.01 eV at −2 and 0.01 eV at −3.", "At a charge of +2 the defect can capture an electron from the conduction-band bottom, which frees 0.75 eV. The atoms then move, by 1.6 amu^½ Å in mass-weighted distance, and give 0.03 eV to phonons, so the emission peaks at 0.72 eV. They relax too little within the cell for the phonons' energy to be told from noise, but by a classical estimate the band is 0.10 eV wide at half its height at 300 K. As it came, that energy is 36 meV, for a Huang–Rhys factor of 0.9, which is only for information. The two states' parabolas cross 4.0 eV up, which is the classical barrier to capture without light. Any error in HSE06's gap passes into these energies. With so little relaxation the barrier can't be told from noise either. This hybrid's light, as it's calculated here, wasn't checked against measurement.", "The charge 0 is stable by only 0.06 eV, which is within this method's error, so it may not be stable at all. The level (0/−1) lies so near the conduction-band bottom that the charge −1 may not be stable."], "on DD-RSH-CAM": ["Our DFT code then relaxed the perfect cell and ten of the defect's structures in DD-RSH-CAM, on the same lattice. The perfect cell's atoms hardly moved. The valence-band top is the perfect cell's highest level, moved by DD-RSH-CAM's step from its k-point to the true top, and the gap of 1.0 eV is DD-RSH-CAM's by our DFT code. DD-RSH-CAM's share of exact exchange falls from 100% at short range to 8% at long range, which is the inverse of the crystal's electronic permittivity, and is half way between at 0.4 Å.", "At each structure's end our DFT code searched for a lower electronic state, with the net spin free. The atoms were held in that search, so it can miss a state that is lower only once they have moved. For the states that count it found none more than 0.03 eV lower.", "With r²SCAN, VASP also relaxed the states that are stable or nearly so in a larger supercell, of 128 atoms whose images lie 15.7 Å apart, and corrected them likewise. That changed their energies by +0.02 eV at +3, +0.08 eV at +2, +0.02 eV at +1, +0.17 eV at 0, +0.16 eV at −1 and +0.52 eV at −2. In that cell they and the perfect crystal were last relaxed with four k-points in place of one, which by itself changed their energies by up to 0.37 eV. DD-RSH-CAM wasn't run in that cell, and its energies at those charges are given the same changes. A still larger cell might move a level by up to as much again, either way. Any other charge takes the change of the nearest one that was repeated.", "As the Fermi level rises through the gap, the defect's charge goes from +2 to +1, then 0, then −1. (+2/+1) lies 0.26 eV above the valence-band top and 0.75 eV below the conduction-band bottom. (+1/0) lies 0.84 eV above the valence-band top and 0.17 eV below the conduction-band bottom. (0/−1) lies 0.95 eV above the valence-band top and 0.06 eV below the conduction-band bottom.", "Counting from the valence-band top, the study from r²SCAN's energies, in HSE06's gap of 1.1 eV, has (+2/+1) at 0.33 eV; (+1/0) at 0.90 eV; (0/−1) at 1.05 eV. That puts (+2/+1) 0.76 eV, (+1/0) 0.19 eV and (0/−1) 0.04 eV below HSE06's conduction-band bottom.", "At a charge of +2, with one unpaired electron and 53% of the atoms' spin on two Si and one I, it has 4 Si at 2.70 to 2.83 Å, where Ge had 4 Si at 2.40 Å. At a charge of +1, it has 4 Si at 2.71 to 2.83 Å, where Ge had 4 Si at 2.40 Å. At a charge of 0, with one unpaired electron and 51% of the atoms' spin on two Si and one I, it has 3 Si at 2.68 to 2.77 Å, where Ge had 4 Si at 2.40 Å (of which 1 Si is now 3.56 Å away), and one Si atom has moved 1.3 Å away from the defect's site. At a charge of −1, it has 2 Si at 2.63 Å, where Ge had 4 Si at 2.40 Å (of which 2 Si are now 3.58 to 3.61 Å away), and 2 Si atoms have moved 1.3 Å away from the defect's site.", "At a charge of −3 it can rearrange, but the best such structure that was found misses being stable by 0.61 eV where it comes nearest: it has 4 Si at 2.52 to 3.02 Å, where Ge had 4 Si at 2.40 Å, and lies 1.4 Å off the site, and one Si atom has moved 1.3 Å away from the defect's site.", "The defect's own relaxation in DD-RSH-CAM gained 0.00 eV at +3, 0.01 eV at +2, 0.01 eV at +1, 0.02 eV at 0, 0.02 eV at −1, 0.02 eV at −2 and 0.02 eV at −3.", "At a charge of +2 the defect can capture an electron from the conduction-band bottom, which frees 0.75 eV. The atoms then move, by 1.7 amu^½ Å in mass-weighted distance, and give 0.03 eV to phonons, so the emission peaks at 0.72 eV. They relax too little within the cell for the phonons' energy to be told from noise, but by a classical estimate the band is 0.10 eV wide at half its height at 300 K. As it came, that energy is 37 meV, for a Huang–Rhys factor of 0.9, which is only for information. The two states' parabolas cross 3.9 eV up, which is the classical barrier to capture without light. Any error in DD-RSH-CAM's gap passes into these energies. With so little relaxation the barrier can't be told from noise either. This hybrid's light, as it's calculated here, wasn't checked against measurement.", "That near the valence-band top, and at so high a charge, (+2/+1) may not lie in the gap at all, given the error of the correction for the cell's size.", "The charge 0 is stable by only 0.05 eV, which is within this method's error, so it may not be stable at all. The level (0/−1) lies so near the conduction-band bottom that the charge −1 may not be stable."]}, "run_times": ["HSE06 single point, with a search for lower states, in our DFT code (54 atoms): 113 s on 8 vCPUs (AMD EPYC).", "HSE06 relaxation, with a search for lower states, in our DFT code (54 atoms): 66 s on 8 vCPUs (AMD EPYC).", "HSE06 band edges of the host in our DFT code (2 atoms): 5 s on 16 vCPUs (AMD EPYC).", "HSE06 relaxation, with a search for lower states, in our DFT code, 9 runs (54 atoms): 15 to 35 s each on one H200.", "HSE06 relaxation, with a search for lower states, in our DFT code (54 atoms): 11 s on one H100.", "DD-RSH-CAM single point, with a search for lower states, in our DFT code (54 atoms): 104 s on 8 vCPUs (AMD EPYC).", "DD-RSH-CAM relaxation, with a search for lower states, in our DFT code (54 atoms): 64 s on 8 vCPUs (AMD EPYC).", "DD-RSH-CAM band edges of the host in our DFT code (2 atoms): 7 s on 16 vCPUs (AMD EPYC).", "DD-RSH-CAM relaxation, with a search for lower states, in our DFT code, 9 runs (54 atoms): 21 to 57 s each on one H200.", "DD-RSH-CAM relaxation, with a search for lower states, in our DFT code (54 atoms): 37 s on one H100.", "HSE06 single point, with a search for lower states, in our DFT code (54 atoms): 13 s on one H200.", "DD-RSH-CAM single point, with a search for lower states, in our DFT code (54 atoms): 15 s on one H200.", "HSE06 single point of a reference in our DFT code, 2 runs (2 to 4 atoms): 16 to 17 s each on 8 vCPUs (AMD EPYC).", "r²SCAN single point, with a search for lower states, in our DFT code, 5 runs (54 atoms): 26 to 107 s each on 8 vCPUs (AMD EPYC).", "r²SCAN single point of a reference in our DFT code, 2 runs (2 to 4 atoms): 3 to 4 s each on 8 vCPUs (AMD EPYC).", "G₀W₀ of the host in our DFT code (2 atoms): 6 s on 16 vCPUs (AMD EPYC).", "G₀W₀ of a doped supercell in our DFT code, 2 runs (54 atoms): 109 to 117 s each on 16 vCPUs (Intel Xeon)."]}